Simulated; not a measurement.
{"formula": "LiTaSe2", "space_group": "P6_3/mmc", "property": "spin–orbit splittings at the band edges", "method": {"name": "r²SCAN with spin–orbit coupling", "program": "dft", "known_error": "In our tests on 11 semiconductors with no atom heavier than tellurium, r²SCAN's split-off energies were typically 5% under the measured ones (in Carrier and Wei, arXiv:cond-mat/0403409), while its gaps are usually too narrow, and its spin splittings have had only one test against measurement (Sakano et al., arXiv:1205.3005)."}, "notes": ["The bands, and so the gap, were made self-consistent with spin–orbit coupling, with no atom moved.", "The crystal has an inversion, which with time reversal keeps every level twofold, so no band's spins are split.", "Coordinates of k are in the reciprocal axes of the conventional cell."], "structure": {"cell": {"a": 3.5, "c": 13.586}, "sites": [["Li", "2a", 0, 0, 0], ["Ta", "2b", 0, 0, 0.25], ["Se", "4f", "1/3", "2/3", 0.1279]], "relaxed_in": "r²SCAN", "starting_structure": "a calculated one from the Open Quantum Materials Database"}, "values": {"r²SCAN_gap_without_the_coupling_eV": 0.8, "r²SCAN_gap_with_the_coupling_eV": 0.76, "valence_top_at": "Γ", "conduction_bottom_at": "near k = (0.18, 0.18, 0)", "valence_spin_splitting_meV": 0, "valence_spin_splitting_coefficient_α_eV_Å": 0, "conduction_spin_splitting_meV": 0, "conduction_spin_splitting_coefficient_α_eV_Å": 0}, "ground_state": {"method": "r²SCAN", "program": "dft", "energy_above_hull_meV_per_atom": 0, "magnetic_order": "none"}, "notes_on_the_results": {"notes": ["Without the coupling, neither edge is a threefold level that lies clear of the other bands, so no split-off energy is given.", "The remaining notes are on the crystal's structure and ground state.", "At its size, the gap in r²SCAN is typically 20 to 40% too narrow, by our tests, and can be under half the real one."]}, "run_times": {"this_property": ["r²SCAN+SOC single point with band energies (8 atoms, 128 k-points, with a search for the band edges over many further k-points): 4 s on 16 vCPUs (AMD EPYC)."]}}